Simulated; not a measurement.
{"formula": "Ba6Pd2TlBr3", "space_group": "C2/m", "property": "plasma frequency and Fermi velocity", "method": {"name": "r²SCAN+rVV10", "program": "The DFT code and BoltzTraP2 26.3.1", "known_error": "In our tests on 28 metals, its plasma frequencies missed the measured ones by 13% in the median and were mostly too high, most of all in the magnets Fe and FeSn, at 1.7 and 2.6 times the measured."}, "notes": ["BoltzTraP2 interpolated the bands from 2646 irreducible k-points. The sums over the Fermi surface are at 300 K, without spin–orbit coupling. The plasma frequency is Drude's, unscreened. All electrons are taken to have one mean free path λ, which isn't calculated. Correlations that make electrons heavier are left out."], "values": {"plasma_frequency_eV": 1.39, "rms_fermi_velocity_1e5_m_per_s": 2.43, "resistivity_times_mean_free_path_1e-16_ohm_m2": 71.0, "lowest_plasma_frequency_eV": 0.72, "highest_plasma_frequency_eV": 1.86, "resistivity_times_mean_free_path_along_best_axis_1e-16_ohm_m2": 43.1, "resistivity_times_mean_free_path_along_worst_axis_1e-16_ohm_m2": 198}, "structure": {"cell": {"a": 21.281, "b": 4.561, "c": 9.946, "beta": 108.58}, "sites": [["Ba", "4i", 0.1661, 0, 0.1044], ["Ba", "4i", 0.1763, 0, 0.5605], ["Ba", "4i", 0.4916, 0, 0.7434], ["Pd", "4i", 0.3329, 0, 0.6672], ["Tl", "2a", 0, 0, 0], ["Br", "2c", 0, 0, 0.5], ["Br", "4i", 0.334, 0, 0.1722]], "relaxed_in": "r²SCAN+rVV10", "starting_structure": "a calculated one from the Alexandria database"}, "ground_state": {"method": "r²SCAN+rVV10", "program": "dft", "energy_above_hull_meV_per_atom": 52, "magnetic_order": "none"}, "notes_on_the_results": {"notes": ["The plasma frequency is 1.86 eV along b, 1.34 at 30° from the normal to the ab plane and 0.72 at 9° from [10−1], with a root mean square of 1.39. On their own k-mesh, these sums have 0.48 states per eV and atom at the Fermi level.", "The resistivity times λ is 43.1 × 10⁻¹⁶ Ω m² along b, 71.5 at 31° from the normal to the ab plane and 198 at 10° from [10−1], with a harmonic mean of 71.0."]}, "run_times": {"this_property": ["r²SCAN+rVV10 single point with band energies, 10 runs (12 atoms, 108 k-points): from 7 s (bands at 50 k-points) to 91 s (bands at 1,323 k-points) on 16 vCPUs, summing to 5.5 min.", "BoltzTraP2, band interpolation and Boltzmann transport, 5 runs (12 atoms, 5 bands): from 2 s (50 irreducible k-points) to 27 s (2,646 irreducible k-points) on 4 vCPUs, summing to 38 s.", "Together these used 90 vCPU-minutes."]}}